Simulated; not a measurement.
{"formula": "Pb4SeS3", "space_group": "Cmmm", "property": "Bader charges", "method": {"name": "r²SCAN+rVV10, with Bader's analysis of the density", "program": "our DFT code", "known_error": "In our tests on over 100 crystals, our DFT code's and VASP's mean charges of an element differed by 0.01 e in the median, and by about 0.3 e at most, in perchlorates, where our DFT code's match a calculation with all the electrons."}, "notes": ["A Bader charge is not an oxidation state: in a salt it's usually smaller, and in an alloy it also counts how the atoms share the space.", "Our own script averages the atoms' charges, and gives any maximum of the density on a bond between two like atoms of a non-metal or metalloid to those atoms.", "The values leave out spin–orbit coupling.", "The remaining notes are on the crystal's structure and ground state.", "Without spin–orbit coupling, the gap in r²SCAN+rVV10 of a compound of Pb, Bi or Po can be far wider than the real one, as it is in PbTe and Bi₂Te₃.", "With spin–orbit coupling a gap in r²SCAN+rVV10 is usually too narrow, so it needn't be nearer the real one than the gap without."], "values": {"mean_charges_e": {"Pb": 1.03, "Se": -0.95, "S": -1.06}, "mean_basin_volumes_Å3": {"Pb": 24.7, "Se": 31.2, "S": 28.4}}, "structure": {"cell": {"a": 8.473, "b": 11.985, "c": 4.237}, "sites": [["Pb", "4g", 0.2437, 0, 0], ["Pb", "4j", 0, 0.247, 0.5], ["Se", "2c", 0.5, 0, 0.5], ["S", "2d", 0, 0, 0.5], ["S", "4e", 0.25, 0.25, 0]], "relaxed_in": "r²SCAN+rVV10", "starting_structure": "a calculated one from the Alexandria database"}, "ground_state": {"method": "r²SCAN+rVV10", "program": "our DFT code", "energy_above_hull_meV_per_atom": 5, "magnetic_order": "none"}, "run_times": {"this_property": ["Our DFT code, r²SCAN+rVV10 single point with Bader charges (8 atoms, 225 k-points): 34 s on 4 vCPUs (Intel Xeon)."]}}